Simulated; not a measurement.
{"formula": "PdAu4Zn5", "space_group": "P4/mmm", "property": "relaxed structure and formation energy", "method": {"name": "r²SCAN", "program": "dft", "known_error": "On alloys and other crystals with few anions or none in our tests, it missed measured formation enthalpies by 0.05 eV per atom and volumes by 1.5% on average. Its competing phases and elements may have used any of our builds. Put on one zero, their energies agreed within 0.13 meV per atom in nine of ten, but about one magnetic run in fifty ended in another state."}, "notes": ["A learned potential took the relaxation's first steps, and DFT finished it. No distortion of lower symmetry was looked for, except any that an order of spins or orbitals brings, so the crystal may be unstable against one.", "The values with spin–orbit coupling rest on a further run, with no atom moved. All the others leave it out.", "The hull is built from a list of measured and predicted phases of these elements, in the same method. Most of those were relaxed by a learned potential and then loosely by DFT, which in a few left the potential's cell as it was.", "In our tests the cohesive energies of 22 transition metals missed by 0.4 eV per atom on average, and a compound carries its elements' errors in proportion.", "The states at the Fermi level are averaged over about 0.1 eV.", "A label such as Au1 counts that element's sites, in the structure's order.", "The formation energy is relative to fcc Pd (ferromagnetic in r²SCAN, unlike the real metal; the moments lower that metal by about 10 meV per Pd atom), fcc Au and hcp Zn.", "Our list of phases has no other structure of this formula, so none was compared."], "values": {"formation_energy_eV_per_atom": -0.296, "energy_above_hull_meV_per_atom": 9, "cohesive_energy_eV_per_atom": 2.81, "band_gap_eV": 0.0, "states_at_fermi_level_per_eV_per_atom": 0.26, "unenhanced_sommerfeld_coefficient_mJ_per_K2_per_mol_of_atoms": 0.62, "density_g_per_cm3": 13.27, "volume_Å3_per_atom": 15.28, "magnetic_order": "none", "formation_energy_with_spin_orbit_eV_per_atom": -0.301, "band_gap_with_spin_orbit_eV": 0.0, "states_at_fermi_level_with_spin_orbit_per_eV_per_atom": 0.27, "dimensions_of_bonding": 3, "is_polar": false, "nearest_neighbours_Å": {"Pd–Zn": 2.64, "Au–Zn": 2.73}, "neighbours": {"Pd": "8 Zn at 2.64 Å and 2 Au at 3.00 Å", "Au1": "8 Zn at 2.73 Å, 1 Pd at 3.00 Å and 5 Au (4 at 3.14 and 1 at 3.16 Å)", "Au2": "8 Zn at 2.73 Å and 6 Au (4 at 3.14 and 2 at 3.16 Å)", "Zn1": "8 Au at 2.73 Å and 6 Zn (4 at 3.14 and 2 at 3.16 Å)", "Zn2": "4 Pd at 2.64 Å, 4 Au at 2.73 Å and 6 Zn (1 at 2.83, 4 at 3.14 and 1 at 3.16 Å)", "Zn3": "8 Au at 2.73 Å and 6 Zn (4 at 3.14 and 2 at 3.16 Å)"}, "shortest_distances_of_other_pairs_Å": {"Pd–Pd": 3.14}, "lowest_mixture_of_other_formulas": [{"formula": "AuZn", "space_group": "P2_13", "share_of_atoms": 0.8, "formation_energy_eV_per_atom": -0.232, "structure_is_by_analogy": true}, {"formula": "PdZn", "space_group": "P4/mmm", "share_of_atoms": 0.2, "formation_energy_eV_per_atom": -0.596, "structure_is_from": "the Materials Project"}], "energy_above_that_mixture_meV_per_atom": 9}, "structure": {"cell": {"a": 3.142, "c": 15.475}, "sites": [["Pd", "1a", 0, 0, 0], ["Au", "2g", 0, 0, 0.1935], ["Au", "2g", 0, 0, 0.3978], ["Zn", "1d", 0.5, 0.5, 0.5], ["Zn", "2h", 0.5, 0.5, 0.0916], ["Zn", "2h", 0.5, 0.5, 0.2956]], "relaxed_in": "r²SCAN", "before_relaxation": {"source": "a calculated one from the Alexandria database", "space_group": "P4/mmm", "cell": {"a": 3.18, "c": 15.713}, "sites": [["Pd", "1a", 0, 0, 0], ["Au", "2g", 0, 0, 0.1938], ["Au", "2g", 0, 0, 0.3983], ["Zn", "1d", 0.5, 0.5, 0.5], ["Zn", "2h", 0.5, 0.5, 0.0919], ["Zn", "2h", 0.5, 0.5, 0.2958]]}}, "notes_on_the_results": {"notes": ["The AuZn in the mixture lies 10 meV per atom below a measured form, which is in space group Pm-3m (COD 1510322).", "The relaxed crystal is itself among the listed phases, one from Alexandria.", "No lower state came from starting with parallel spins."]}, "run_times": {"relaxation_and_ground_state": ["The learned potential PET-MAD, first guess at the structure, which DFT may not use (10 atoms): 14 s on 4 vCPUs (AMD EPYC).", "r²SCAN single point, 5 runs (10 atoms): from 8 s (50 k-points, spin-polarised) to 20 s (256 k-points, spin-polarised, light settings) on 4 vCPUs (AMD EPYC), summing to 70 s.", "r²SCAN relaxation, 2 runs (10 atoms): 12 s (288 k-points, 9 steps) and 26 s (576 k-points, 13 steps) on 16 vCPUs (AMD EPYC).", "r²SCAN single point with band energies (10 atoms, 324 k-points, bands at 162 k-points): 11 s on 16 vCPUs (AMD EPYC).", "r²SCAN single point with density of states (10 atoms, 162 k-points, 1,296-point k-mesh for the density of states): 17 s on 4 vCPUs (AMD EPYC).", "r²SCAN+SOC single point with density of states (10 atoms, 162 k-points, 1,296-point k-mesh for the density of states): 27 s on 16 vCPUs (AMD EPYC).", "Together these used 27 vCPU-minutes."]}}